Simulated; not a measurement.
{"formula": "Cu3MgFe2O8", "space_group": "R-3m", "property": "electric field gradients and quadrupole couplings", "method": {"name": "r²SCAN+U (U = 3 eV on Cu and 2.5 eV on Fe)", "program": "dft", "known_error": "In our tests on 74 crystals, none a known magnet or with a U, 83 quadrupole couplings lay typically 10% from the measured ones, but small ones can be far off, and in four salts with nearly degenerate d orbitals Fe's Mössbauer splittings were mostly 1.6 to 3 times too large."}, "notes": ["The gradients are for atoms at rest. Vzz is the tensor's principal value of largest size. A coupling is the size of eQVzz/h, for the isotope's tabulated quadrupole moment Q (Stone, IAEA, INDC(NDS)-0833, 2021). A site's number counts its element's sites in the structure's order.", "The gradients are those of the magnetic state, whose order, uneven filling of the orbitals or slight distortion can give a site a gradient or an asymmetry that the structure's symmetry forbids. Where it makes a site's atoms differ, the largest is given. An NQR line leaves out the hyperfine field of that order, which would split it.", "The remaining notes are on the crystal's structure and ground state.", "r²SCAN+U can choose the wrong magnetic order, or give one to a crystal that really has none."], "caution": "Some of these results are doubtful; see the notes after them.", "structure": {"cell": {"a": 5.868, "c": 14.35}, "sites": [["Cu", "9d", 0.5, 0, 0.5], ["Mg", "3a", 0, 0, 0], ["Fe", "6c", 0, 0, 0.3804], ["O", "6c", 0, 0, 0.2496], ["O", "18h", 0.1579, 0.8421, 0.0891]], "relaxed_in": "r²SCAN+U (U = 3 eV on Cu and 2.5 eV on Fe)", "starting_structure": "a calculated one, made by putting other elements into a structure from the Materials Project or the Crystallography Open Database and relaxing it with the learned potential PET-OMat"}, "values": {"sites": {"Cu": {"Vzz_1e21_V_per_m2": -7.59, "asymmetry": 0.08, "Vzz_axis": "towards a neighbouring O", "isotope": "63Cu", "quadrupole_coupling_size_MHz": 40.4, "highest_NQR_line_MHz": 20.2}, "Mg": {"Vzz_1e21_V_per_m2": -0.32, "asymmetry": 0.0, "isotope": "25Mg", "quadrupole_coupling_size_MHz": 1.53, "highest_NQR_line_MHz": 0.46}, "Fe": {"Vzz_1e21_V_per_m2": 0.23, "asymmetry": 0.0}, "O1": {"Vzz_1e21_V_per_m2": 1.95, "asymmetry": 0.0, "isotope": "17O", "quadrupole_coupling_size_MHz": 1.21, "highest_NQR_line_MHz": 0.362}, "O2": {"Vzz_1e21_V_per_m2": -6.61, "asymmetry": 0.34, "isotope": "17O", "quadrupole_coupling_size_MHz": 4.09, "highest_NQR_line_MHz": 1.2}}}, "ground_state": {"method": "r²SCAN+U", "program": "dft", "energy_above_hull_meV_per_atom": 60, "magnetic_order": "ferrimagnetic"}, "notes_on_the_results": {"notes": ["Among the atoms of Cu, Vzz lies along 3 different directions.", "By Löwdin's projections, Cu's d orbitals hold 9.15 electrons, and dxy + dx²−y² − (dxz + dyz)/2 − dz² is −0.24, with z along the axis of Vzz. These counts move charge from anions to cations, so they compare only between sites with like neighbours, and to about 0.03 electron. A positive imbalance makes Vzz more positive, but uneven p orbitals, which aren't counted, often outweigh it.", "At Mg, Fe, O1 and O2, a coarser mesh of k-points may change the gradient by up to a quarter, or by 0.04 × 10²¹ V/m² where it is small.", "The remaining notes are on the crystal's structure and ground state.", "The electrons with a U may settle in several states, and this is the lowest that a search found in this cell.", "The crystal comes out as a metal with its U, which suits insulators: a U favours moments, and an order of charges or orbitals that would open a gap can be missed."]}, "run_times": {"this_property": ["r²SCAN+U single point with electric field gradients, 2 runs (14 atoms, spin-polarised): 25 s (676 k-points) and 41 s (11×11×11 k-mesh) on 16 vCPUs (AMD EPYC).", "r²SCAN+U single point (14 atoms, 676 k-points, spin-polarised): 29 s on 16 vCPUs (AMD EPYC).", "Together these used 25 vCPU-minutes."]}}